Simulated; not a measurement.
{"formula": "Ba2ZnZrTe5", "space_group": "Cmc2_1", "property": "orbital make-up of the electronic states", "method": {"name": "r²SCAN+rVV10, with Löwdin's projections of the states", "program": "our DFT code", "known_error": "In our tests on 61 crystals, our DFT code and VASP agreed within 0.05 eV on a centre and 1 point on a share nine times in ten, but another choice of orbitals often changes a share by 10 to 60% of itself, and typically moves a centre by 0.1 eV, or by 0.3 for an early metal's d and 0.7 for a metal's p."}, "notes": ["Our DFT code projects the states on free atoms' orbitals, made orthogonal by Löwdin's method, and our own script averages over energy, so counts and shares are approximate.", "A shell's centre is the mean energy of the middle 80% of its filled states, over all its element's atoms, and its marks are the means around their 10% and 90% points. Its count includes its share of the bonds, so a formally empty shell has one too.", "In our tests against measurement (in arXiv:1505.05245 and arXiv:2007.11150), r²SCAN put the d states of Zn and Cd 1.6 to 3.2 eV too high.", "Energies are from the valence-band top, and states are counted down to −17 eV. A shell may have gaps between its marks, so its centre is a mean and needn't be a level. Weight in a distant band can pull a mark far out, and the centre too.", "The shares of the highest filled and the lowest empty state are means over any states that are degenerate with them. Those within 0.3 eV can differ, since a flatter band nearby can outweigh that state.", "The rest of the states lies in shells that aren't named, such as most elements' outer s, or in no orbital, as between the atoms. Most metals' empty p shells aren't projected on, so their neighbours' counts and shares take in part of that weight.", "The empty d shell of Ba is projected on for the shares, and not for the counts.", "The d shell of Ba is wide enough to take in part of the neighbours' states, so its weight in the filled states can be too high.", "These states are calculated without spin–orbit coupling, which would split Ba 5p and Te 5p, and could mix or swap the make-up of the band edges.", "The remaining notes are on the crystal's structure and ground state.", "The ground state's two gaps alone don't show whether spin–orbit coupling has inverted the bands.", "With spin–orbit coupling a gap in r²SCAN+rVV10 is usually too narrow, unless the bands are inverted, so it needn't be nearer the real one than the gap without."], "caution": "The crystal's structure or ground state is in some doubt; see the notes after the results.", "structure": {"cell": {"a": 4.41, "b": 19.943, "c": 13.859}, "sites": [["Ba", "4a", 0, 0.1146, 0], ["Ba", "4a", 0, 0.1263, 0.3764], ["Zn", "4a", 0, 0.4386, 0.248], ["Zr", "4a", 0, 0.2053, 0.6737], ["Te", "4a", 0, 0.058, 0.6412], ["Te", "4a", 0, 0.2888, 0.0339], ["Te", "4a", 0, 0.3043, 0.3193], ["Te", "4a", 0, 0.3487, 0.6852], ["Te", "4a", 0, 0.4997, 0.4114]], "relaxed_in": "r²SCAN+rVV10", "starting_structure": "a calculated one from the Alexandria database"}, "values": {"filled_shells": {"Ba 5p": {"electrons_per_atom": 6.0, "centre_eV": -13.11, "lower_mark_eV": -13.3, "upper_mark_eV": -12.4}, "Zn 3d": {"electrons_per_atom": 10.0, "centre_eV": -6.85, "lower_mark_eV": -6.9, "upper_mark_eV": -6.8}, "Zr 4d": {"electrons_per_atom": 2.7, "centre_eV": null, "lower_mark_eV": null, "upper_mark_eV": -1.3}, "Te 5s": {"electrons_per_atom": 1.8, "centre_eV": -10.52, "lower_mark_eV": -11.5, "upper_mark_eV": -8.9}, "Te 5p": {"electrons_per_atom": 5.0, "centre_eV": -2.02, "lower_mark_eV": -3.8, "upper_mark_eV": -0.7}}, "shares_within_0.3_eV_of_the_valence_band_top_percent": {"Te 5p": 89, "Ba 5d": 4, "Zr 4d": 3, "Zn 3d": 1, "the rest": 3}, "shares_within_0.3_eV_of_the_conduction_band_bottom_percent": {"Zr 4d": 72, "Te 5p": 12, "Ba 5d": 7, "Te 5s": 2, "the rest": 7}, "shares_of_the_highest_filled_state_percent": {"Te 5p": 93, "Ba 5d": 3, "Zn 3d": 1, "the rest": 2}, "shares_of_the_lowest_empty_state_percent": {"Zr 4d": 68, "Ba 5d": 12, "Te 5p": 10, "Te 5s": 2, "the rest": 8}}, "ground_state": {"method": "r²SCAN+rVV10", "program": "our DFT code", "energy_above_hull_meV_per_atom": 25, "magnetic_order": "none"}, "notes_on_the_results": {"notes": ["Part of Zr 4d lies far down, among the s bands, which pull its lower mark down to −7.2 eV, and can pull its centre too, which comes out at −2.64 eV, so neither is given as a value.", "The highest energy at which Ba 5p holds most of the states is −12.84 eV, and the next band begins 1.15 eV above that.", "The remaining notes are on the crystal's structure and ground state.", "In r²SCAN+rVV10, a gap as narrow as this crystal's is often half the real one, or less."]}, "run_times": {"this_property": ["Our DFT code, r²SCAN+rVV10 single point with density of states, 2 runs (18 atoms, 147 k-points, 676-point k-mesh for the density of states): 3.9 to 4.2 min each on 16 vCPUs (AMD EPYC).", "Of these, the runs added for the analysis of the shells (methods run: r²SCAN+rVV10) used 63 vCPU-minutes.", "Of these, the runs added for the analysis of the band edges (methods run: r²SCAN+rVV10) used 67 vCPU-minutes.", "A calculation may also rest on runs that weren't added for it."]}}